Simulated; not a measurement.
{"formula": "Ir4SnBi12", "space_group": "Im-3", "property": "orbital make-up of the electronic states", "method": {"name": "r²SCAN+rVV10, with Löwdin's projections of the states", "program": "our DFT code", "known_error": "In our tests on 61 crystals, our DFT code and VASP agreed within 0.05 eV on a centre and 1 point on a share nine times in ten, but another choice of orbitals often changes a share by 10 to 60% of itself, and typically moves a centre by 0.1 eV, or by 0.3 for an early metal's d and 0.7 for a metal's p."}, "notes": ["Our DFT code projects the states on free atoms' orbitals, made orthogonal by Löwdin's method, and our own script averages over energy, so counts and shares are approximate.", "A shell's centre is the mean energy of the middle 80% of its filled states, over all its element's atoms, and its marks are the means around their 10% and 90% points. Its count includes its share of the bonds, so a formally empty shell has one too.", "Energies are from the Fermi level, and states are counted down to −12 eV, or −17 for Sn 5s, Sn 5p, Bi 6s and Bi 6p. A shell may have gaps between its marks, so its centre is a mean and needn't be a level. Weight in a distant band can pull a mark far out, and the centre too.", "Densities of states are of both spins, and are converged to about 5%, except beside narrow peaks and in dips. Those at the Fermi level are averaged over about 0.1 eV, so beside a steep edge they take in its tail.", "The rest of the states lies in shells that aren't named, such as most elements' outer s, or in no orbital, as between the atoms. Most metals' empty p shells aren't projected on, so their neighbours' counts and shares take in part of that weight.", "These states are calculated without spin–orbit coupling, which would split Bi 6p, Ir 5d and Sn 5p."], "structure": {"cell": {"a": 9.731}, "sites": [["Ir", "8c", 0.25, 0.25, 0.25], ["Sn", "2a", 0, 0, 0], ["Bi", "24g", 0, 0.1562, 0.3329]], "relaxed_in": "r²SCAN+rVV10", "starting_structure": "a calculated one from the Alexandria database"}, "values": {"filled_shells": {"Ir 5d": {"electrons_per_atom": 8.2, "centre_eV": -2.83, "lower_mark_eV": -4.6, "upper_mark_eV": -1.4}, "Sn 5s": {"electrons_per_atom": 1.9, "centre_eV": -6.82, "lower_mark_eV": -8.0, "upper_mark_eV": -2.9}, "Sn 5p": {"electrons_per_atom": 2.1, "centre_eV": -2.7, "lower_mark_eV": null, "upper_mark_eV": -0.2}, "Bi 6s": {"electrons_per_atom": 1.8, "centre_eV": -11.18, "lower_mark_eV": -12.7, "upper_mark_eV": -6.9}, "Bi 6p": {"electrons_per_atom": 3.1, "centre_eV": -3.14, "lower_mark_eV": -6.8, "upper_mark_eV": -0.9}}, "states_at_the_fermi_level_per_eV_per_atom": 0.31, "mean_states_per_eV_per_atom_in_ranges_from_the_fermi_level": {"−1.5 to 0 eV": 0.54, "−0.3 to 0 eV": 0.3, "0 to 0.3 eV": 0.29, "0 to 1.5 eV": 0.46}, "shares_at_the_fermi_level_percent": {"Bi 6p": 47, "Sn 5p": 22, "Ir 5d": 18, "Bi 6s": 8, "Sn 5s": 1, "the rest": 4}, "states_at_the_fermi_level_per_eV_per_atom_of_its_element": {"Ir 5d": 0.24, "Sn 5s": 0.045, "Sn 5p": 1.14, "Bi 6s": 0.036, "Bi 6p": 0.21}}, "ground_state": {"method": "r²SCAN+rVV10", "program": "our DFT code", "energy_above_hull_meV_per_atom": 57, "magnetic_order": "none"}, "notes_on_the_results": {"notes": ["Part of Sn 5p lies far down, among the s bands, which pull its lower mark down to −8.9 eV, so that isn't given as a value.", "Within 1.5 eV of the Fermi level the density of states, per eV and atom and averaged over about 0.1 eV, is highest (1.00) at the lower end of that range. Within 1.5 eV of the Fermi level it is lowest (0.17) at −0.40 eV."]}, "run_times": {"this_property": ["Our DFT code, r²SCAN+rVV10 single point with density of states (17 atoms, 5×5×5 k-mesh, 10×10×10 k-mesh for the density of states): 58 s on 16 vCPUs (Intel Xeon)."]}}